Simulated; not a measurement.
{"formula": "YbIn3", "space_group": "Pm-3m", "property": "relaxed structure and ground state", "method": {"name": "rVV10", "program": "VASP 6.6.1", "in_general": "The crystal is relaxed with density functional theory in VASP, a plane-wave PAW code, using rVV10, a nonlocal van der Waals functional, with spin. DFT starts from a learned potential's guess (PET-MAD or PET-OMat) where that lies near the starting structure, and from the starting structure too where the guess goes far. A few collinear magnetic orders are tried wherever a moment survives, and the relaxation keeps the starting symmetry unless such an order lowers it. All this is at 0 K, for perfectly ordered crystals, without zero-point energy, spin–orbit coupling or a Hubbard U. VASP gives the energies, forces and stresses, and our own optimiser moves the atoms and the cell, with the stress corrected for the finite cutoff."}, "notes": ["Yb's 4f electrons are in the valence. Functionals often place such levels poorly, and we haven't tested rVV10 on them."], "values": {"volume_Å3_per_atom": 25.64, "density_g_per_cm3": 8.38, "formation_energy_eV_per_atom": -0.339, "band_gap_eV": 0.0, "magnetic_order": "none"}, "structure": {"cell": {"a": 4.681}, "sites": [["Yb", "1a", 0, 0, 0], ["In", "3c", 0, 0.5, 0.5]], "relaxed_in": "rVV10", "starting_structure": "a measured one from the Crystallography Open Database", "before_relaxation": {"space_group": "Pm-3m", "cell": {"a": 4.611}, "sites": [["Yb", "1a", 0, 0, 0], ["In", "3c", 0, 0.5, 0.5]]}}, "measured": ["Measured at an unlisted temperature: a = 4.611 Å (Buschow et al., Journal of Chemical Physics 50, 137, 1969; COD 1537967). The relaxed volume is 4.6% larger."], "notes_on_the_results": {"notes": ["Relaxed YbIn₃: space group Pm-3m, 4 atoms in the primitive cell, 25.64 Å³ per atom, 8.38 g/cm³", "Neighbours: Yb has 12 In at 3.31 Å [cuboctahedron]. In has 4 Yb at 3.31 Å and 8 In at 3.31 Å [cuboctahedron].", "Formation energy: −0.339 eV per atom, from fcc Yb (space group Fm-3m) and fcc In (space group Fm-3m, not its usual form).", "Magnetism: no moments survive from a start with parallel spins. The first, coarse run had moments, which died in the relaxation.", "Band gap (rVV10): none, so it is a metal. The density of states at the Fermi level, averaged over about 0.1 eV, is 0.55 per eV per atom."]}, "run_times": {"this_calculation": ["VASP, rVV10 single point (4 atoms, 54 k-points, spin-polarised, light settings): 29 s on 16 vCPUs (AMD EPYC).", "The learned potential PET-OMat, finite-difference Hessian to precondition DFT's relaxation, 3 runs (4 atoms): 7 to 10 s each on 4 vCPUs (Intel Xeon), summing to 25 s.", "VASP, rVV10 relaxation, 3 runs (4 atoms, 6 steps): from 4.7 min (256 k-points, spin-polarised) to 6.2 min (1,024 k-points) on 16 vCPUs, summing to 16 min.", "VASP, rVV10 single point with band energies (4 atoms, 500 k-points, bands at 72 k-points): 78 s on 16 vCPUs (AMD EPYC).", "Together these used 4.7 vCPU-hours."]}}